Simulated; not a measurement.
{"series": "Sn on Ga in GaAs", "what_changes": "the dopant's concentration, and with it the shape of its ordered array", "about": "These values are gathered from the members' own records, and the series may have further members that aren't given here. A pair of members is compared in the methods that have both. The methods disagree on it if two put it in opposite orders, each by more than any stated margin, and it's otherwise too close to tell if one is within that margin. Signs are counted likewise. A percentage is null where the mean size is within the margin. Agreement between methods doesn't show that they're right.", "quantities": [{"quantity": "free electrons for each dopant, with holes negative", "methods_and_checks": ["Plane-wave PAW calculations in VASP 6.6.1 (our patched build) of ordered supercells with the undoped lattice, on r²SCAN's structures (with rVV10 in a layered host), with no spin–orbit coupling. Our own script unfolds their bands onto the host's."], "members": [{"member": "1.56% of the Ga sites (3.4×10²⁰ cm⁻³)", "note": "In r²SCAN, TASK and LAK its effect on the Fermi level is uncertain.", "r²SCAN": 1.0, "TASK": 1.0, "LAK": 1.0}, {"member": "3.12% of the Ga sites (6.9×10²⁰ cm⁻³)", "note": "In TASK it mixes so much with the band that its mass is rough.", "HSE06": 1.0, "r²SCAN": 1.0, "TASK": 1.0, "LAK": 1.0}, {"member": "3.7% of the Ga sites (8.1×10²⁰ cm⁻³)", "note": "In TASK it mixes so much with the band that its mass is rough.", "HSE06": 1.0, "r²SCAN": 1.0, "TASK": 1.0, "LAK": 1.0}, {"member": "6.25% of the Ga sites (1.4×10²¹ cm⁻³)", "note": "In HSE06, r²SCAN, TASK and LAK its effect on the Fermi level is uncertain. In TASK it mixes so much with the band that its mass is rough.", "HSE06": 1.0, "r²SCAN": 1.0, "TASK": 1.0, "LAK": 1.0}], "agreement": {"margin": 0.15, "all methods": {"on_each_member's_sign": {"agree": 4, "disagree": 0}, "on_each_pair's_order": {"agree": 0, "disagree": 0, "too_close_to_tell": 6}}, "TASK against r²SCAN": {"on_each_member's_sign": {"agree": 4, "disagree": 0}, "on_each_pair's_order": {"agree": 0, "disagree": 0, "too_close_to_tell": 6}, "mean_difference": 0.0, "mean_absolute_difference_as_percent_of_the_mean_size": 0.0, "mean_absolute_difference_in_changes_between_members_as_percent_of_their_mean_size": null}, "LAK against r²SCAN": {"on_each_member's_sign": {"agree": 4, "disagree": 0}, "on_each_pair's_order": {"agree": 0, "disagree": 0, "too_close_to_tell": 6}, "mean_difference": 0.0, "mean_absolute_difference_as_percent_of_the_mean_size": 0.0, "mean_absolute_difference_in_changes_between_members_as_percent_of_their_mean_size": null}, "HSE06 against r²SCAN": {"on_each_member's_sign": {"agree": 3, "disagree": 0}, "on_each_pair's_order": {"agree": 0, "disagree": 0, "too_close_to_tell": 3}, "mean_difference": 0.0, "mean_absolute_difference_as_percent_of_the_mean_size": 0.0, "mean_absolute_difference_in_changes_between_members_as_percent_of_their_mean_size": null}}}, {"quantity": "the change in the gap between the host's band edges, at the undoped lattice, in eV", "methods_and_checks": ["Plane-wave PAW calculations in VASP 6.6.1 (our patched build) of ordered supercells with the undoped lattice, on r²SCAN's structures (with rVV10 in a layered host), with no spin–orbit coupling. Our own script unfolds their bands onto the host's. None of these functionals has the carriers' dynamical screening, which narrows a real doped crystal's gap, and only the hybrid has part of their exchange. The gap's narrowing by carriers missed our check: for Si in β-Ga₂O₃ and Zn in GaAs, HSE06 gave only about 12% of that inferred from measurements, and the meta-GGAs about 5%. For 11 isovalent dopants in tetrahedral hosts and In₂O₃, HSE06's change of gap, with the lattice free, always had the measured sign, and a median error of 0.02 eV, or 18% (15 to 34% in the meta-GGAs). It missed our check on the differences between one host's dopants. The array's shape matters. For 147 dopants in two shapes of cell, scaled to one concentration, r²SCAN's change of gap differed by a median of 0.012 eV (28% of it), and for one in ten by over 0.04 eV, or more than its own size. The edges are the host's own, at Γ and at Γ, and each is the mean of any states that the dopant splits, at one k-point of the cell. Its own states, a split-off one or another valley may lie further into the gap."], "members": [{"member": "1.56% of the Ga sites (3.4×10²⁰ cm⁻³)", "note": "In r²SCAN, TASK and LAK its effect on the Fermi level is uncertain.", "r²SCAN": -0.02, "TASK": -0.049, "LAK": -0.035}, {"member": "3.12% of the Ga sites (6.9×10²⁰ cm⁻³)", "note": "In TASK it mixes so much with the band that its mass is rough.", "HSE06": -0.053, "r²SCAN": -0.031, "TASK": -0.082, "LAK": -0.053}, {"member": "3.7% of the Ga sites (8.1×10²⁰ cm⁻³)", "note": "In TASK it mixes so much with the band that its mass is rough.", "HSE06": -0.087, "r²SCAN": -0.035, "TASK": -0.094, "LAK": -0.057}, {"member": "6.25% of the Ga sites (1.4×10²¹ cm⁻³)", "note": "In HSE06, r²SCAN, TASK and LAK its effect on the Fermi level is uncertain. In TASK it mixes so much with the band that its mass is rough.", "HSE06": -0.077, "r²SCAN": -0.044, "TASK": -0.093, "LAK": -0.066}], "agreement": {"margin": 0.01, "all methods": {"on_each_member's_sign": {"agree": 4, "disagree": 0}, "on_each_pair's_order": {"agree": 4, "disagree": 0, "too_close_to_tell": 2}}, "TASK against r²SCAN": {"on_each_member's_sign": {"agree": 4, "disagree": 0}, "on_each_pair's_order": {"agree": 4, "disagree": 0, "too_close_to_tell": 2}, "mean_difference": -0.047, "mean_absolute_difference_as_percent_of_the_mean_size": 144.6, "mean_absolute_difference_in_changes_between_members_as_percent_of_their_mean_size": 121.1}, "LAK against r²SCAN": {"on_each_member's_sign": {"agree": 4, "disagree": 0}, "on_each_pair's_order": {"agree": 4, "disagree": 0, "too_close_to_tell": 2}, "mean_difference": -0.0203, "mean_absolute_difference_as_percent_of_the_mean_size": 62.3, "mean_absolute_difference_in_changes_between_members_as_percent_of_their_mean_size": 27.6}, "HSE06 against r²SCAN": {"on_each_member's_sign": {"agree": 3, "disagree": 0}, "on_each_pair's_order": {"agree": 1, "disagree": 0, "too_close_to_tell": 2}, "mean_difference": -0.0357, "mean_absolute_difference_as_percent_of_the_mean_size": 97.3, "mean_absolute_difference_in_changes_between_members_as_percent_of_their_mean_size": null}}}, {"quantity": "the Fermi level's depth into the conduction band, in eV", "methods_and_checks": ["Plane-wave PAW calculations in VASP 6.6.1 (our patched build) of ordered supercells with the undoped lattice, on r²SCAN's structures (with rVV10 in a layered host), with no spin–orbit coupling. Our own script unfolds their bands onto the host's. The rise of the absorption edge, or of the Fermi level over the valence edge, missed our check: for 10 donors in oxides and GaN, HSE06's was always above the measured one, by a median of 0.24 eV, or 82%, and the meta-GGAs' by 0.23 to 0.29 eV. It had the right order in 39 of the 41 pairs of one lab's samples that differ by over 0.05 eV. Between two shapes of cell, for 120 donors and acceptors in r²SCAN, the dopant's effect on the Fermi level differed by a median of 0.006 eV (2% of its depth), and for one in ten by over 0.04 eV (9%). Its effect on the mass differed by under 4% of the mass for nine in ten."], "members": [{"member": "1.56% of the Ga sites (3.4×10²⁰ cm⁻³)", "note": "In r²SCAN, TASK and LAK its effect on the Fermi level is uncertain.", "r²SCAN": 0.625, "TASK": 0.56, "LAK": 0.493}, {"member": "3.12% of the Ga sites (6.9×10²⁰ cm⁻³)", "note": "In TASK it mixes so much with the band that its mass is rough.", "HSE06": 0.699, "r²SCAN": 0.713, "TASK": 0.604, "LAK": 0.569}, {"member": "3.7% of the Ga sites (8.1×10²⁰ cm⁻³)", "note": "In TASK it mixes so much with the band that its mass is rough.", "HSE06": 0.783, "r²SCAN": 0.772, "TASK": 0.684, "LAK": 0.627}, {"member": "6.25% of the Ga sites (1.4×10²¹ cm⁻³)", "note": "In HSE06, r²SCAN, TASK and LAK its effect on the Fermi level is uncertain. In TASK it mixes so much with the band that its mass is rough.", "HSE06": 0.808, "r²SCAN": 0.828, "TASK": 0.715, "LAK": 0.664}], "agreement": {"margin": 0.03, "all methods": {"on_each_member's_sign": {"agree": 4, "disagree": 0}, "on_each_pair's_order": {"agree": 5, "disagree": 0, "too_close_to_tell": 1}}, "TASK against r²SCAN": {"on_each_member's_sign": {"agree": 4, "disagree": 0}, "on_each_pair's_order": {"agree": 6, "disagree": 0}, "mean_difference": -0.0937, "mean_absolute_difference_as_percent_of_the_mean_size": 12.8, "mean_absolute_difference_in_changes_between_members_as_percent_of_their_mean_size": 24.7}, "LAK against r²SCAN": {"on_each_member's_sign": {"agree": 4, "disagree": 0}, "on_each_pair's_order": {"agree": 6, "disagree": 0}, "mean_difference": -0.146, "mean_absolute_difference_as_percent_of_the_mean_size": 19.9, "mean_absolute_difference_in_changes_between_members_as_percent_of_their_mean_size": 14.5}, "HSE06 against r²SCAN": {"on_each_member's_sign": {"agree": 3, "disagree": 0}, "on_each_pair's_order": {"agree": 2, "disagree": 0, "too_close_to_tell": 1}, "mean_difference": -0.00767, "mean_absolute_difference_as_percent_of_the_mean_size": 1.9, "mean_absolute_difference_in_changes_between_members_as_percent_of_their_mean_size": 27.0}}}, {"quantity": "the electrons' optical mass, in free electron masses", "methods_and_checks": ["Plane-wave PAW calculations in VASP 6.6.1 (our patched build) of ordered supercells with the undoped lattice, on r²SCAN's structures (with rVV10 in a layered host), with no spin–orbit coupling. Our own script unfolds their bands onto the host's. The masses missed our check against measured plasma energies: for 10 pairs of host and dopant, HSE06's median error was 32%, and the meta-GGAs' 19 to 34%. In HSE06, Mo in In₂O₃ got no mass, and counts as a miss. P in Ge was within 1%, Sn in In₂O₃ about 10% too light, C in GaAs 45% too heavy, and Nb in SrTiO₃ 65% too light. Two labs' masses for Al in ZnO themselves differ by a factor of 1.8. Between two shapes of cell, for 120 donors and acceptors in r²SCAN, the dopant's effect on the Fermi level differed by a median of 0.006 eV (2% of its depth), and for one in ten by over 0.04 eV (9%). Its effect on the mass differed by under 4% of the mass for nine in ten."], "members": [{"member": "1.56% of the Ga sites (3.4×10²⁰ cm⁻³)", "note": "In r²SCAN, TASK and LAK its effect on the Fermi level is uncertain.", "r²SCAN": 0.181, "TASK": 0.19, "LAK": 0.193}, {"member": "3.12% of the Ga sites (6.9×10²⁰ cm⁻³)", "note": "In TASK it mixes so much with the band that its mass is rough.", "HSE06": 0.2, "r²SCAN": 0.203, "TASK": 0.229, "LAK": 0.219}, {"member": "3.7% of the Ga sites (8.1×10²⁰ cm⁻³)", "note": "In TASK it mixes so much with the band that its mass is rough.", "HSE06": 0.204, "r²SCAN": 0.207, "TASK": 0.227, "LAK": 0.22}, {"member": "6.25% of the Ga sites (1.4×10²¹ cm⁻³)", "note": "In HSE06, r²SCAN, TASK and LAK its effect on the Fermi level is uncertain. In TASK it mixes so much with the band that its mass is rough.", "HSE06": 0.234, "r²SCAN": 0.235, "TASK": 0.247, "LAK": 0.251}], "agreement": {"margin": 0.02, "all methods": {"on_each_member's_sign": {"agree": 4, "disagree": 0}, "on_each_pair's_order": {"agree": 3, "disagree": 0, "too_close_to_tell": 3}}, "TASK against r²SCAN": {"on_each_member's_sign": {"agree": 4, "disagree": 0}, "on_each_pair's_order": {"agree": 3, "disagree": 0, "too_close_to_tell": 3}, "mean_difference": 0.0168, "mean_absolute_difference_as_percent_of_the_mean_size": 8.1, "mean_absolute_difference_in_changes_between_members_as_percent_of_their_mean_size": 35.5}, "LAK against r²SCAN": {"on_each_member's_sign": {"agree": 4, "disagree": 0}, "on_each_pair's_order": {"agree": 5, "disagree": 0, "too_close_to_tell": 1}, "mean_difference": 0.0143, "mean_absolute_difference_as_percent_of_the_mean_size": 6.9, "mean_absolute_difference_in_changes_between_members_as_percent_of_their_mean_size": 9.0}, "HSE06 against r²SCAN": {"on_each_member's_sign": {"agree": 3, "disagree": 0}, "on_each_pair's_order": {"agree": 2, "disagree": 0, "too_close_to_tell": 1}, "mean_difference": -0.00233, "mean_absolute_difference_as_percent_of_the_mean_size": 1.1, "mean_absolute_difference_in_changes_between_members_as_percent_of_their_mean_size": 6.3}}}, {"quantity": "the electrons' optical mass over that of the undoped host's rigid bands with as many, less one, in %", "methods_and_checks": ["Plane-wave PAW calculations in VASP 6.6.1 (our patched build) of ordered supercells with the undoped lattice, on r²SCAN's structures (with rVV10 in a layered host), with no spin–orbit coupling. Our own script unfolds their bands onto the host's. Between two shapes of cell, for 120 donors and acceptors in r²SCAN, the dopant's effect on the Fermi level differed by a median of 0.006 eV (2% of its depth), and for one in ten by over 0.04 eV (9%). Its effect on the mass differed by under 4% of the mass for nine in ten."], "members": [{"member": "1.56% of the Ga sites (3.4×10²⁰ cm⁻³)", "note": "In r²SCAN, TASK and LAK its effect on the Fermi level is uncertain.", "r²SCAN": 3.0, "TASK": 1.0, "LAK": 2.0}, {"member": "3.12% of the Ga sites (6.9×10²⁰ cm⁻³)", "note": "In TASK it mixes so much with the band that its mass is rough.", "HSE06": 3.0, "r²SCAN": 3.0, "TASK": 10.0, "LAK": 4.0}, {"member": "3.7% of the Ga sites (8.1×10²⁰ cm⁻³)", "note": "In TASK it mixes so much with the band that its mass is rough.", "HSE06": 1.0, "r²SCAN": 2.0, "TASK": 7.0, "LAK": 2.0}, {"member": "6.25% of the Ga sites (1.4×10²¹ cm⁻³)", "note": "In HSE06, r²SCAN, TASK and LAK its effect on the Fermi level is uncertain. In TASK it mixes so much with the band that its mass is rough.", "HSE06": 0.0, "r²SCAN": 1.0, "TASK": 4.0, "LAK": 2.0}], "agreement": {"margin": 8.0, "all methods": {"on_each_member's_sign": {"agree": 0, "disagree": 0, "too_close_to_tell": 4}, "on_each_pair's_order": {"agree": 0, "disagree": 0, "too_close_to_tell": 6}}, "TASK against r²SCAN": {"on_each_member's_sign": {"agree": 0, "disagree": 0, "too_close_to_tell": 4}, "on_each_pair's_order": {"agree": 0, "disagree": 0, "too_close_to_tell": 6}, "mean_difference": 3.25, "mean_absolute_difference_as_percent_of_the_mean_size": null, "mean_absolute_difference_in_changes_between_members_as_percent_of_their_mean_size": null}, "LAK against r²SCAN": {"on_each_member's_sign": {"agree": 0, "disagree": 0, "too_close_to_tell": 4}, "on_each_pair's_order": {"agree": 0, "disagree": 0, "too_close_to_tell": 6}, "mean_difference": 0.25, "mean_absolute_difference_as_percent_of_the_mean_size": null, "mean_absolute_difference_in_changes_between_members_as_percent_of_their_mean_size": null}, "HSE06 against r²SCAN": {"on_each_member's_sign": {"agree": 0, "disagree": 0, "too_close_to_tell": 3}, "on_each_pair's_order": {"agree": 0, "disagree": 0, "too_close_to_tell": 3}, "mean_difference": -0.667, "mean_absolute_difference_as_percent_of_the_mean_size": null, "mean_absolute_difference_in_changes_between_members_as_percent_of_their_mean_size": null}}}, {"quantity": "the rise of the vertical absorption edge with electrons, at the undoped lattice, in eV", "methods_and_checks": ["Plane-wave PAW calculations in VASP 6.6.1 (our patched build) of ordered supercells with the undoped lattice, on r²SCAN's structures (with rVV10 in a layered host), with no spin–orbit coupling. Our own script unfolds their bands onto the host's. None of these functionals has the carriers' dynamical screening, which narrows a real doped crystal's gap, and only the hybrid has part of their exchange. The rise of the absorption edge, or of the Fermi level over the valence edge, missed our check: for 10 donors in oxides and GaN, HSE06's was always above the measured one, by a median of 0.24 eV, or 82%, and the meta-GGAs' by 0.23 to 0.29 eV. It had the right order in 39 of the 41 pairs of one lab's samples that differ by over 0.05 eV."], "members": [{"member": "1.56% of the Ga sites (3.4×10²⁰ cm⁻³)", "note": "In r²SCAN, TASK and LAK its effect on the Fermi level is uncertain.", "r²SCAN": 0.631, "TASK": 0.543, "LAK": 0.482}, {"member": "3.12% of the Ga sites (6.9×10²⁰ cm⁻³)", "note": "In TASK it mixes so much with the band that its mass is rough.", "HSE06": 0.684, "r²SCAN": 0.718, "TASK": 0.564, "LAK": 0.549}, {"member": "3.7% of the Ga sites (8.1×10²⁰ cm⁻³)", "note": "In TASK it mixes so much with the band that its mass is rough.", "HSE06": 0.735, "r²SCAN": 0.776, "TASK": 0.636, "LAK": 0.605}, {"member": "6.25% of the Ga sites (1.4×10²¹ cm⁻³)", "note": "In HSE06, r²SCAN, TASK and LAK its effect on the Fermi level is uncertain. In TASK it mixes so much with the band that its mass is rough.", "HSE06": 0.779, "r²SCAN": 0.832, "TASK": 0.683, "LAK": 0.641}], "agreement": {"margin": 0.03, "all methods": {"on_each_member's_sign": {"agree": 4, "disagree": 0}, "on_each_pair's_order": {"agree": 5, "disagree": 0, "too_close_to_tell": 1}}, "TASK against r²SCAN": {"on_each_member's_sign": {"agree": 4, "disagree": 0}, "on_each_pair's_order": {"agree": 5, "disagree": 0, "too_close_to_tell": 1}, "mean_difference": -0.133, "mean_absolute_difference_as_percent_of_the_mean_size": 18.0, "mean_absolute_difference_in_changes_between_members_as_percent_of_their_mean_size": 31.3}, "LAK against r²SCAN": {"on_each_member's_sign": {"agree": 4, "disagree": 0}, "on_each_pair's_order": {"agree": 6, "disagree": 0}, "mean_difference": -0.17, "mean_absolute_difference_as_percent_of_the_mean_size": 23.0, "mean_absolute_difference_in_changes_between_members_as_percent_of_their_mean_size": 19.4}, "HSE06 against r²SCAN": {"on_each_member's_sign": {"agree": 3, "disagree": 0}, "on_each_pair's_order": {"agree": 3, "disagree": 0}, "mean_difference": -0.0427, "mean_absolute_difference_as_percent_of_the_mean_size": 5.5, "mean_absolute_difference_in_changes_between_members_as_percent_of_their_mean_size": 16.7}}}, {"quantity": "the change in the gap once the lattice is free, in eV", "methods_and_checks": ["Plane-wave PAW calculations in VASP 6.6.1 (our patched build) of ordered supercells with the undoped lattice, on r²SCAN's structures (with rVV10 in a layered host), with no spin–orbit coupling. Our own script unfolds their bands onto the host's. None of these functionals has the carriers' dynamical screening, which narrows a real doped crystal's gap, and only the hybrid has part of their exchange. The gap's narrowing by carriers missed our check: for Si in β-Ga₂O₃ and Zn in GaAs, HSE06 gave only about 12% of that inferred from measurements, and the meta-GGAs about 5%. For 11 isovalent dopants in tetrahedral hosts and In₂O₃, HSE06's change of gap, with the lattice free, always had the measured sign, and a median error of 0.02 eV, or 18% (15 to 34% in the meta-GGAs). It missed our check on the differences between one host's dopants. The array's shape matters. For 147 dopants in two shapes of cell, scaled to one concentration, r²SCAN's change of gap differed by a median of 0.012 eV (28% of it), and for one in ten by over 0.04 eV, or more than its own size. The edges are the host's own, at Γ and at Γ, and each is the mean of any states that the dopant splits, at one k-point of the cell. Its own states, a split-off one or another valley may lie further into the gap. To that is added the undoped host's change of gap, in r²SCAN, under the strain that would free the doped cell."], "members": [{"member": "3.12% of the Ga sites (6.9×10²⁰ cm⁻³)", "note": "In TASK it mixes so much with the band that its mass is rough.", "HSE06": -0.161, "r²SCAN": -0.139, "TASK": -0.19, "LAK": -0.161}, {"member": "3.7% of the Ga sites (8.1×10²⁰ cm⁻³)", "note": "In TASK it mixes so much with the band that its mass is rough.", "HSE06": -0.215, "r²SCAN": -0.163, "TASK": -0.222, "LAK": -0.185}, {"member": "6.25% of the Ga sites (1.4×10²¹ cm⁻³)", "note": "In HSE06, r²SCAN, TASK and LAK its effect on the Fermi level is uncertain. In TASK it mixes so much with the band that its mass is rough.", "HSE06": -0.282, "r²SCAN": -0.249, "TASK": -0.298, "LAK": -0.271}], "agreement": {"margin": 0.01, "all methods": {"on_each_member's_sign": {"agree": 3, "disagree": 0}, "on_each_pair's_order": {"agree": 3, "disagree": 0}}, "r²SCAN against HSE06": {"on_each_member's_sign": {"agree": 3, "disagree": 0}, "on_each_pair's_order": {"agree": 3, "disagree": 0}, "mean_difference": 0.0357, "mean_absolute_difference_as_percent_of_the_mean_size": 16.3, "mean_absolute_difference_in_changes_between_members_as_percent_of_their_mean_size": 24.8}, "TASK against HSE06": {"on_each_member's_sign": {"agree": 3, "disagree": 0}, "on_each_pair's_order": {"agree": 3, "disagree": 0}, "mean_difference": -0.0173, "mean_absolute_difference_as_percent_of_the_mean_size": 7.9, "mean_absolute_difference_in_changes_between_members_as_percent_of_their_mean_size": 18.2}, "LAK against HSE06": {"on_each_member's_sign": {"agree": 3, "disagree": 0}, "on_each_pair's_order": {"agree": 3, "disagree": 0}, "mean_difference": 0.0137, "mean_absolute_difference_as_percent_of_the_mean_size": 6.2, "mean_absolute_difference_in_changes_between_members_as_percent_of_their_mean_size": 24.8}}}, {"quantity": "the lattice's mean linear strain over the dopants' density, in Å³", "methods_and_checks": ["r²SCAN in VASP 6.6.1 (our patched build): the stress of an ordered supercell, relaxed at the undoped lattice, over the host's stiffness. Against measured lattices, for 17 dopants in Si, Ge, diamond, GaAs, GaSb and two oxides, the median error in the strain over the dopants' density was 0.25 Å³, or 9%, with every sign right, which passed our check. In those oxides, Nb's in SrTiO₃ was 1% too large, and Sn's in In₂O₃ 37% too small. It has no layered host. "], "members": [{"member": "3.12% of the Ga sites (6.9×10²⁰ cm⁻³)", "note": "In TASK it mixes so much with the band that its mass is rough.", "r²SCAN": 6.55}, {"member": "3.7% of the Ga sites (8.1×10²⁰ cm⁻³)", "note": "In TASK it mixes so much with the band that its mass is rough.", "r²SCAN": 6.55}, {"member": "6.25% of the Ga sites (1.4×10²¹ cm⁻³)", "note": "In HSE06, r²SCAN, TASK and LAK its effect on the Fermi level is uncertain. In TASK it mixes so much with the band that its mass is rough.", "r²SCAN": 6.21}]}]}